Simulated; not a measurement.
{"what": "The least recoil energy that knocks F off a surface, as in sputtering and in the ion step of plasma atomic layer etching", "surface": "bare cubic TaN(100), then modified (N replaced by 3 F: 4 in the cell, or 5.2 per nm²)", "kick": "It's given to the F atom, along the outward normal.", "series": "Other records change the material, its ending, the modifier, its coverage, the kicked atoms or the angle.", "method": "Born–Oppenheimer molecular dynamics in plane-wave PAW DFT, with r²SCAN in VASP, a cutoff of 400 eV and no dipole correction. It has a shifted 2×2 mesh, Gaussian smearing of 0.2 eV, whose free energy it follows, and the PAW files F, N and Ta_pv.", "search": "The kicked atoms are given one common velocity, and the rest start still, at 0 K. Velocity Verlet moves them on VASP's forces, with no thermostat and a time step that keeps each move under about 0.1 Å. As bonds stretch, the electrons are solved again from spin-polarised starts, and a lower state is taken. A trial near the threshold then goes back to about where that state became the lower. The energy that it still gains is added to the outward motion of the kicked atoms and their ligands. A trial ends once the leading atom has turned back, or has come clear, with whatever it carries, by 2.5 Å more than the covalent radii's sum and at least 4 Å, or by 0.8 Å less once it's over the whole slab and pulled by under 0.2 eV/Å. One that does neither in 1.6 ps or 700 steps, or that nears the slab's next image, counts as not leaving. One that is clear counts as leaving if it has energy to spare. That is its kinetic energy along the normal, less the binding that remains and the numerical drift of the total energy, of which a hot molecule, or one with atoms that weren't kicked, is charged only its rise's share. The binding comes from the slab and the fragment calculated apart, each neutral and as it stands. Kicks are tried until one that takes it off and one that doesn't lie within 6%. That assumes that a stronger kick never does less, which can fail where the atom runs into others or can take them with it. Where that seemed likely, a weaker kick was tried too.", "limits": "This is one site and one direction, and counts only the first flight. What leaves is taken to be neutral, and the electrons stay in their lowest state that was found. Their total spin is free to change, which a real flight may be too quick for, and would then cost more. There are no vibrations, which would spread the threshold, and no spin–orbit coupling, which would lower it for a heavy open-shell atom. It isn't the ion energy at which sputtering begins, since an ion passes on only part of its energy, and that has to be turned outwards.", "check_against_measurements": "Three thresholds in r²SCAN were checked against electron-beam damage. A threshold's largest part is the energy to free an atom, which was checked by 24 elements' cohesive energies, without zero-point or spin–orbit terms. In r²SCAN those are a mean of 0.36 eV (6%) off, and the differences between elements 0.51 eV (25%), of which 94% have the right sign. The three thresholds meet the marks that were set beforehand, and those differences miss theirs, of 20%. Neither check has a surface of this sort, so it's unchecked.", "slab": "Ta₃₂F₁₂N₂₈, over 77 Å². The slab was cut from the bulk crystal, with 4 atomic layers. The lowest 2 are held at the bulk's places. The modified layer is the lowest, in r²SCAN+rVV10 in our DFT code, of those that learned potentials proposed after 18,245 trial structures. A plasma leaves a layer that is less ordered, and often thicker. A plane of 8 F lies under all the host's free atoms, and parts them from the held layers by 3.9 Å. So the top is in effect a thin sheet on that plane, which a real surface may not form. A search found a rearranged form of the unmodified surface that r²SCAN+rVV10 puts 0.93 eV a cell lower, which wasn't used. Its lattice is r²SCAN+rVV10's, from our DFT code. Its free atoms were relaxed in r²SCAN in VASP, to a largest force of 0.03 eV/Å.", "threshold_in_r²SCAN": {"eV": 6.14, "between_eV": [6.063, 6.396], "found": "where the spare energy vanishes, by interpolation", "the_F_leaves_just_above_it_as": "F", "ratio_to_the_frozen_removal_energy": 1.01}, "doubts": ["Some of these results are doubtful; see the notes after them."], "the_kicked_atoms": {"about": "In r²SCAN, before the kick. Bonds are judged by distance, up to 1.25 times the covalent radii's sum, but none is counted between a compound's cations, and only one for an H on a non-metal. Bader's charges scatter by about 0.1 e between like atoms.", "kicked_mass_Da": 19.0, "depth_of_the_F_under_the_highest_atom_Å": 0.0, "bonds_to_the_rest_Å": {"F–Ta": [2.16, 2.16]}, "Bader_charges_e": {"the_kicked_F": -0.74, "mean_of_the_atoms_that_hold_it": {"Ta": 1.33}}}, "frozen_removal_energy": {"about": "The energy to take the kicked atoms far away with every atom frozen, theirs and the slab's, as single points on the r²SCAN structure. The slab and the free atoms are each neutral, and each the lowest that a few starting spins led to. The other methods start from r²SCAN's electronic states, and only rVV10 has long-range dispersion. Nothing relaxes, so it's more than a desorption energy.", "eV": {"r²SCAN": 6.06, "r²SCAN+rVV10": 6.14, "PBEsol": 6.23, "RPBE": 5.54}, "the_methods": "agree that it costs energy", "spread_eV": 0.69, "spread_%_of_r²SCAN's": 11.4, "moments_in_r²SCAN_μB": {"free F": 1, "the slab that is left": 0.0}}, "trials_in_r²SCAN": [{"kick_eV": 6.063, "outcome": "F comes clear, but would fall back", "after_fs": 59, "steps_calculated": 35, "highest_rise_Å": 3.1, "kinetic_energy_along_the_normal_eV": 1.38, "binding_that_remains_eV": 1.41, "spare_eV": -0.08, "gained_by_changes_of_spin_state_eV": 0.02, "drift_of_the_total_energy_%_of_the_kick": 0.7}, {"kick_eV": 6.396, "outcome": "F leaves", "after_fs": 54, "steps_calculated": 34, "highest_rise_Å": 3.02, "kinetic_energy_along_the_normal_eV": 1.67, "binding_that_remains_eV": 1.44, "spare_eV": 0.24, "gained_by_changes_of_spin_state_eV": 0.02, "drift_of_the_total_energy_%_of_the_kick": -0.3}, {"kick_eV": 8.78, "outcome": "F leaves", "after_fs": 40, "steps_calculated": 34, "highest_rise_Å": 3.04, "kinetic_energy_along_the_normal_eV": 4.15, "binding_that_remains_eV": 1.46, "spare_eV": 2.62, "gained_by_changes_of_spin_state_eV": 0.02, "drift_of_the_total_energy_%_of_the_kick": 0.7}], "the_slowest_flight_that_left": {"about": "In r²SCAN, after the kick of 6.396 eV. The rise, the kinetic energy and the pull are along the normal, for the centre of mass of the kicked atoms with any ligands that hung on them, less any that have broken away. Their moment is that within the PAW spheres, which hold only part of it.", "columns": ["fs", "rise_Å", "kinetic_energy_eV", "the_cell's_potential_energy_eV", "pull_back_eV_per_Å", "moment_μB"], "rows": [[6.85, 0.54, 5.49, 0.91, 2.6, 0.0], [14.51, 1.07, 4.12, 2.26, 2.37, 0.0], [21.83, 1.51, 3.18, 3.16, 1.85, 0.0], [31.92, 2.04, 2.38, 3.95, 1.16, 0.0], [43.36, 2.58, 1.95, 4.38, 0.57, 0.31], [53.7, 3.02, 1.67, 4.53, 0.38, 0.38]], "hardest_pull_eV_per_Å": 2.7, "at_a_rise_of_Å": 0.63, "as_F_comes_clear": {"angle_from_the_normal_deg": 8, "kinetic_energy_of_its_sideways_motion_eV": 0.03, "kinetic_energy_of_the_slab_eV": 0.15, "largest_move_of_an_atom_of_the_slab_Å": 0.23}}, "least_energy_of_a_particle_that_could_give_the_kick": {"about": "By the kinematics of one elastic head-on collision, from the r²SCAN threshold. They hold only for one direct hit from behind the atom, as by an electron that has crossed a thin foil, and aren't thresholds for a plasma's ions.", "an_ion_eV": {"He": 10.7, "Ne": 6.15, "Ar": 7.03, "Kr": 10.2, "Xe": 13.9}, "an_electron_keV": 50.7}, "tests_of_the_method": {"The frozen removal energy in r²SCAN on a shifted 4×4 mesh": {"eV": 6.11, "difference_eV": 0.05, "difference_%": 0.8}}, "structure": {"about": "In Å, with atoms counted from 0.", "cell": [[8.774, 0.0, 0.0], [0.0, 8.774, 0.0], [0.0, 0.0, 23.8]], "symbols": ["Ta", "Ta", "Ta", "Ta", "Ta", "Ta", "Ta", "Ta", "N", "N", "N", "N", "N", "N", "N", "N", "Ta", "Ta", "Ta", "Ta", "Ta", "Ta", "Ta", "Ta", "N", "N", "N", "N", "N", "N", "N", "N", "Ta", "Ta", "Ta", "Ta", "N", "Ta", "Ta", "N", "Ta", "Ta", "Ta", "N", "F", "N", "F", "N", "N", "F", "F", "F", "Ta", "Ta", "Ta", "Ta", "N", "N", "N", "F", "F", "F", "N", "F", "Ta", "Ta", "N", "N", "Ta", "F", "F", "F"], "positions": [[2.194, 4.387, 2.0], [4.387, 6.581, 2.0], [2.194, 0.0, 2.0], [4.387, 2.194, 2.0], [6.581, 4.387, 2.0], [0.0, 6.581, 2.0], [6.581, 0.0, 2.0], [0.0, 2.194, 2.0], [4.387, 4.387, 2.0], [6.581, 6.581, 2.0], [4.387, 0.0, 2.0], [6.581, 2.194, 2.0], [0.0, 4.387, 2.0], [2.194, 6.581, 2.0], [0.0, 0.0, 2.0], [2.194, 2.194, 2.0], [4.387, 4.387, 4.194], [6.581, 6.581, 4.194], [4.387, 0.0, 4.194], [6.581, 2.194, 4.194], [0.0, 4.387, 4.194], [2.194, 6.581, 4.194], [0.0, 0.0, 4.194], [2.194, 2.194, 4.194], [6.581, 4.387, 4.194], [0.0, 6.581, 4.194], [6.581, 0.0, 4.194], [0.0, 2.194, 4.194], [2.194, 4.387, 4.194], [4.387, 6.581, 4.194], [2.194, 0.0, 4.194], [4.387, 2.194, 4.194], [-2.132, 4.346, 10.37], [-0.014, 6.602, 10.423], [2.214, 4.375, 10.424], [4.45, 6.563, 10.346], [-2.314, 2.07, 10.488], [4.384, -0.004, 8.369], [-0.002, -0.029, 8.424], [-0.025, 2.197, 8.238], [-2.339, -0.08, 10.288], [-0.035, 2.255, 10.372], [2.178, 0.059, 10.346], [2.191, -0.021, 8.245], [0.004, -0.014, 6.252], [-2.102, -2.272, 10.749], [-0.84, 3.547, 11.901], [2.116, 2.283, 10.75], [4.257, -0.132, 10.735], [3.575, 5.42, 11.851], [1.033, -0.812, 11.85], [1.024, 5.411, 11.836], [4.358, 4.385, 8.42], [-2.194, 6.506, 8.389], [0.007, 4.395, 8.448], [2.146, 6.538, 8.399], [-2.19, 4.366, 8.224], [-0.022, 6.568, 8.286], [4.365, 6.579, 8.248], [4.371, 4.394, 6.252], [2.175, 6.562, 6.252], [-2.202, 6.565, 6.264], [2.18, 4.366, 8.287], [0.002, 4.388, 6.26], [-2.176, 2.232, 8.314], [2.134, 2.19, 8.389], [-2.197, 0.007, 8.216], [4.393, 2.19, 8.206], [4.305, 2.045, 10.286], [4.392, 0.003, 6.253], [-2.18, 2.204, 6.245], [2.178, 2.185, 6.263]], "held_atoms": [0, 1, 2, 3, 4, 5, 6, 7, 8, 9, 10, 11, 12, 13, 14, 15, 16, 17, 18, 19, 20, 21, 22, 23, 24, 25, 26, 27, 28, 29, 30, 31], "kicked_atoms": [46], "direction_of_the_kick": [0, 0, 1], "moves_of_over_0.2_Å_by_the_end_of_the_trial_at_6.396_eV": {"N 36": [0.12, 0.12, 0.16], "F 46": [-0.16, -0.16, 3.02]}}, "notes_on_the_results": {"doubts": ["At 6.063 eV much binding remained where the trajectory stopped, 1.41 eV (23% of the kick). That usually means that the fragment still shares charge with the slab, which r²SCAN exaggerates. Any further loss to the slab is neglected.", "At 6.396 eV much binding remained where the trajectory stopped, 1.44 eV (23% of the kick). That usually means that the fragment still shares charge with the slab, which r²SCAN exaggerates. Any further loss to the slab is neglected."]}, "run_times": ["r²SCAN relaxation in VASP (72 atoms): 1,963 s on 32 vCPUs (AMD EPYC).", "single point in VASP (r²SCAN), 7 runs (71 to 72 atoms): 248 to 967 s each on 32 vCPUs (AMD EPYC, Intel Xeon).", "single points of a free atom or molecule in VASP, in several spin states (r²SCAN) (1 atoms): 45 s on 16 vCPUs (AMD EPYC).", "a leg of a r²SCAN trajectory in VASP, 6 runs (72 atoms): 3,585 to 6,320 s each on 32 vCPUs (AMD EPYC, Intel Xeon).", "single points in VASP (r²SCAN, r²SCAN+rVV10, PBEsol, RPBE), 2 runs (71 to 72 atoms): 329 to 418 s each on 32 vCPUs (AMD EPYC, Intel Xeon).", "single points of a free atom or molecule in VASP, in several spin states (r²SCAN, r²SCAN+rVV10, PBEsol, RPBE) (1 atoms): 59 s on 16 vCPUs (AMD EPYC).", "r²SCAN single point in VASP, with Bader's charges by critic2 (72 atoms): 299 s on 32 vCPUs (AMD EPYC)."]}